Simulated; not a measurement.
{"formula": "ThCu2P2", "space_group": "P-3m1", "property": "band gap", "method": {"name": "HSE06, without phonons or spin–orbit coupling, but for the values that name the coupling", "program": "dft", "known_error": "In our tests on 80 compounds of Cu or Ag, HSE06 missed the measured gap by 0.35 eV on average, and was usually too narrow."}, "notes": ["The change that spin–orbit coupling makes to the gap is from HSE06 made self-consistent with it.", "The remaining notes are on the crystal's structure and ground state.", "A real form can lie above another if it is made at high pressure or temperature. DFT can also misrank two forms, as r²SCAN puts rutile above anatase, and hcp Co above bcc."], "caution": "The crystal's structure or ground state is in some doubt; see the notes after the results.", "values": {"band_gap_eV": 0.38, "gap_type": "indirect", "valence_top_at": "Γ", "conduction_bottom_at": "L", "least_direct_gap_eV": 0.98, "least_direct_gap_at": "L", "band_gap_with_spin_orbit_eV": 0.35, "least_direct_gap_with_spin_orbit_eV": 0.96}, "structure": {"cell": {"a": 4.008, "c": 6.491}, "sites": [["Th", "1a", 0, 0, 0], ["Cu", "2d", "1/3", "2/3", 0.3642], ["P", "2d", "1/3", "2/3", 0.7312]], "relaxed_in": "r²SCAN", "starting_structure": "a measured one from the Crystallography Open Database"}, "ground_state": {"method": "r²SCAN", "program": "dft", "energy_above_hull_meV_per_atom": 27, "band_gap_eV": 0.24, "band_gap_with_spin_orbit_eV": 0.21, "magnetic_order": "none"}, "notes_on_the_results": {"notes": ["The remaining notes are on the crystal's structure and ground state.", "The crystal lies 27 meV per atom above another structure of this formula, one from Alexandria in space group Pnma."]}, "run_times": {"this_property": ["HSE06 single point with band energies, 3 runs (5 atoms): from 9 s (48 k-points, bands at 1 k-point) to 16 s (240 k-points, bands at 6 k-points) on 16 vCPUs (AMD EPYC), summing to 38 s.", "HSE06+SOC single point with band energies (5 atoms, 48 k-points, bands at 1 k-point): 39 s on 16 vCPUs (AMD EPYC).", "Together these used 21 vCPU-minutes."]}}